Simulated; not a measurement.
{"material": "amorphous SiO₂/largely crystalline HfO₂ with an oxide layer of 75% Ga and 25% Mo", "family": "dipole layers between amorphous silica and largely crystalline hafnia", "design": {"dopant": "Mo", "codopant": "Ga", "share": 75}, "added_cations_1e14_per_cm2": {"Ga": 5.44, "Mo": 1.81}, "method": "Learned potentials made this structure. NEP89 quenched the two films, and PET-MAD relaxed them, and then, with every mass set to 25 u, melted the middle of the stack at 5000 K, held it at 3200 K for 4.5 ps, cooled it to 1400 K in 9 ps and then to 100 K, and relaxed it. r²SCAN at 500 eV (PAW, Γ point, dipole correction) then relaxed it for up to 12 steps, towards 0.12 eV/Å. Atoms tagged 0 stayed where the potentials put them, and those tagged 2 moved as one body. The undoped stacks' and crystalline oxides' values were calculated beforehand in the DFT code, with the same PAW files. A threshold shift is the vacuum step of a blank, which is the same stack with a layer of HfO₂, less this stack's.", "check_against_measurements": "This method missed its check: for six elements, differences between mean shifts were 0.32 V off, where 0.25 was allowed and predicting no change gives 0.44. That supports a large change's direction, and not its size. The other quantities are unchecked. No measured shift was compared for Ga. No measured shift was compared for Mo.", "limits": "There is no silicon channel, gate metal or fixed charge, and the layer was put at the interface by hand. The potentials have no explicit long-range electrostatics. PET-MAD's energies favour large dipoles more than r²SCAN's do, so it probably exaggerates differences between layers. The slab's free faces can set its gap. The melt's height is fixed by an assumed volume for each oxide, which the added thickness mostly repeats.", "note": "This is one small glass. Its step scatters from glass to glass by 0.6 to 1.2 V, depending on the layer, so only the mean of many is a prediction. A state's shares are as the DFT code divides it among the atoms, and another division would give other shares.", "zero_of_the_shifts": "The blank only adds HfO₂ to HfO₂, which should shift nothing, yet its vacuum step lies 0.26 ± 0.05 V from that of the stack with no layer, for an unknown cause. So the zero of these shifts is unsure by about that much, and those from the blank were mostly more negative than the measured ones.", "threshold_shift_of_all_cells_V": {"mean": 0.204, "standard_error": 0.068, "cells": 126, "mean_from_the_stack_with_no_layer": 0.467}, "r2SCAN": {"vacuum_step_hafnia_less_silica_eV": -1.843, "slab_gap_eV": 1.848, "highest_filled_state_shares": {"Si": 0.03, "O": 0.96, "Hf": 0.0, "Ga": 0.01, "Mo": 0.0}, "lowest_empty_state_shares": {"Si": 0.01, "O": 0.38, "Hf": 0.03, "Ga": 0.01, "Mo": 0.57}, "threshold_shift_V": 0.334, "largest_force_left_eV_per_angstrom": 0.113, "dopants": {"Ga": {"effective_coordination_number": 3.93, "oxygen_bond_angstrom": 1.847, "share_of_its_oxygens_on_Si": 0.42, "share_of_its_oxygens_on_Hf": 0.42}, "Mo": {"effective_coordination_number": 4.47, "oxygen_bond_angstrom": 1.808, "share_of_its_oxygens_on_Si": 0.1, "share_of_its_oxygens_on_Hf": 0.7}}, "Si_O_Si_bridges": 42, "oxygens_on_one_Si": 12, "O_O_bonds": 0}, "structure_from_the_learned_potentials": {"cell_angstrom": [10.5, 10.5, 29.0], "elements": "Si O O O O O O Si O Si O O Si O Si Si O O O O O O O Si O Si Si Si O Si O O Si O Si O O O Si Si O O O O O O Si Si O O O O O O Si Si O O O O O Si Si O O O O Si O Si O Si O Hf Hf O Hf Hf Hf O O Hf Hf O O Hf Hf O Hf O O O O O O O Hf O Hf Hf O O O Hf O O O O O O Hf O O Hf O O O Hf O O O Hf O O O Hf O Hf O O O O O O O Hf Hf O Hf Hf O O O O O Ga O O O Ga Mo O O O Ga Mo O Ga O O O O O O O Ga Ga", "tags": "00010101010100010110011010101001110000010110100111100011001011001011111012222121222122121121212221111221221122111111122222211221112121211221211111111111111111111111111", "positions_angstrom": [[4.192, 7.309, 6.196], [10.113, 2.678, 6.872], [5.676, 0.878, 5.074], [3.643, 5.339, 12.412], [7.445, 2.252, 6.579], [4.512, 0.696, 10.676], [2.158, 2.069, 6.35], [5.701, 10.07, 10.775], [2.629, 6.923, 5.968], [7.391, 2.333, 13.469], [1.363, 6.406, 8.296], [3.969, 3.97, 9.972], [7.486, 5.762, 8.53], [6.693, 7.176, 8.417], [5.198, 10.013, 5.893], [8.54, 0.254, 9.711], [8.448, 8.192, 6.329], [7.597, 4.941, 9.928], [8.466, 8.942, 12.821], [10.499, 6.681, 5.928], [5.989, 3.708, 5.206], [2.282, 2.39, 10.881], [1.128, 8.065, 10.286], [3.377, 1.341, 7.146], [6.722, 8.742, 14.679], [1.363, 6.176, 6.668], [0.718, 9.466, 11.028], [5.959, 2.256, 5.956], [5.85, 9.553, 12.328], [1.162, 3.162, 7.032], [6.44, 9.789, 6.914], [8.208, 5.333, 12.521], [0.914, 6.484, 9.87], [9.925, 10.341, 10.481], [8.837, 1.728, 7.176], [5.156, 6.067, 5.836], [8.263, 9.516, 8.732], [6.666, 4.734, 7.576], [5.213, 7.354, 9.034], [7.096, 9.619, 13.365], [4.788, 8.552, 5.29], [2.664, 8.785, 18.363], [4.76, 6.352, 10.158], [4.737, 2.256, 7.056], [7.15, 0.319, 10.555], [1.644, 3.34, 8.587], [6.424, 5.077, 5.982], [5.323, 0.657, 17.651], [5.351, 0.642, 16.026], [8.508, 3.051, 14.51], [2.053, 10.342, 10.88], [8.926, 6.031, 7.846], [8.643, 1.626, 8.784], [3.774, 10.405, 6.562], [2.351, 3.768, 9.966], [7.429, 4.435, 11.476], [4.245, 7.67, 7.793], [7.83, 5.786, 5.481], [5.346, 8.821, 9.821], [1.404, 4.589, 6.345], [0.514, 9.268, 12.63], [9.886, 8.527, 13.528], [8.938, 6.659, 6.336], [8.978, 0.225, 6.564], [7.547, 3.634, 17.099], [2.813, 1.052, 8.643], [10.018, 6.128, 10.555], [2.961, 1.001, 10.265], [1.86, 5.242, 10.442], [4.501, 5.049, 11.07], [5.848, 4.51, 11.745], [8.029, 9.513, 7.122], [6.007, 1.902, 18.535], [9.489, 1.524, 23.5], [4.241, 9.358, 22.399], [0.742, 7.919, 23.923], [5.99, 1.523, 23.5], [1.47, 3.126, 13.927], [9.489, 6.774, 23.499], [4.208, 9.64, 20.322], [2.491, 8.241, 22.106], [7.739, 9.361, 22.402], [2.49, 6.77, 23.496], [4.114, 4.356, 20.269], [0.737, 5.478, 23.865], [0.74, 4.107, 22.397], [9.805, 5.748, 19.678], [7.735, 5.48, 23.872], [2.506, 0.137, 19.687], [0.739, 9.697, 20.279], [7.741, 2.673, 23.926], [9.101, 9.742, 17.531], [5.99, 2.993, 22.11], [6.872, 7.274, 16.931], [7.741, 7.922, 23.926], [4.239, 7.919, 23.925], [7.738, 4.11, 22.4], [2.82, 5.277, 18.21], [1.586, 5.042, 16.635], [3.742, 3.192, 18.428], [7.78, 9.561, 20.244], [2.49, 2.991, 22.105], [4.238, 2.67, 23.924], [5.986, 8.698, 19.736], [7.735, 0.231, 23.874], [9.478, 0.271, 21.915], [1.979, 3.128, 17.306], [9.801, 9.091, 15.115], [0.742, 2.669, 23.924], [2.486, 0.266, 21.914], [8.708, 7.873, 16.68], [7.213, 7.046, 19.761], [9.747, 2.239, 16.826], [2.805, 6.155, 19.985], [4.515, 3.209, 16.456], [10.217, 6.964, 13.589], [0.474, 4.088, 12.633], [0.74, 9.357, 22.398], [9.489, 8.245, 22.111], [5.985, 0.27, 21.914], [0.737, 0.228, 23.867], [4.24, 4.108, 22.397], [2.487, 5.516, 21.913], [4.585, 7.069, 19.827], [7.711, 4.237, 20.041], [5.99, 6.771, 23.499], [5.984, 5.52, 21.913], [6.025, 5.534, 19.84], [0.306, 4.108, 15.317], [1.86, 9.9, 15.942], [4.24, 0.228, 23.87], [3.506, 2.715, 13.848], [5.991, 8.244, 22.111], [5.891, 9.721, 18.082], [9.478, 5.52, 21.914], [0.484, 2.688, 18.659], [9.483, 10.322, 19.487], [9.49, 2.995, 22.111], [2.49, 1.521, 23.497], [10.497, 0.418, 16.192], [4.24, 5.477, 23.869], [8.758, 5.666, 15.81], [9.081, 1.803, 19.332], [0.484, 4.105, 20.199], [5.411, 4.702, 18.178], [9.991, 5.622, 12.335], [7.717, 2.852, 11.968], [9.452, 7.064, 18.212], [1.334, 7.13, 16.503], [4.18, 4.625, 13.976], [9.09, 3.944, 15.972], [0.652, 1.462, 14.633], [0.937, 6.761, 19.955], [10.227, 4.557, 17.819], [5.787, 7.424, 15.496], [2.516, 8.451, 16.658], [7.432, 0.723, 13.658], [7.58, 2.783, 18.85], [2.593, 4.822, 14.963], [6.054, 2.929, 14.174], [5.471, 5.572, 15.076], [3.792, 0.974, 18.151], [4.047, 7.969, 15.896], [2.264, 2.156, 19.651], [0.752, 0.612, 18.172], [4.702, 1.998, 15.048], [5.922, 4.422, 16.469]]}, "structure_after_r2SCAN": {"cell_angstrom": [10.5, 10.5, 29.0], "elements": "Si O O O O O O Si O Si O O Si O Si Si O O O O O O O Si O Si Si Si O Si O O Si O Si O O O Si Si O O O O O O Si Si O O O O O O Si Si O O O O O Si Si O O O O Si O Si O Si O Hf Hf O Hf Hf Hf O O Hf Hf O O Hf Hf O Hf O O O O O O O Hf O Hf Hf O O O Hf O O O O O O Hf O O Hf O O O Hf O O O Hf O O O Hf O Hf O O O O O O O Hf Hf O Hf Hf O O O O O Ga O O O Ga Mo O O O Ga Mo O Ga O O O O O O O Ga Ga", "tags": "00010101010100010110011010101001110000010110100111100011001011001011111012222121222122121121212221111221221122111111122222211221112121211221211111111111111111111111111", "positions_angstrom": [[4.192, 7.309, 6.196], [10.113, 2.678, 6.872], [5.676, 0.878, 5.074], [3.587, 5.438, 12.287], [7.445, 2.252, 6.579], [4.491, 0.711, 10.688], [2.158, 2.069, 6.35], [5.665, 10.071, 10.767], [2.629, 6.923, 5.968], [7.298, 2.2, 13.316], [1.363, 6.406, 8.296], [3.886, 4.022, 9.897], [7.486, 5.762, 8.53], [6.693, 7.176, 8.417], [5.198, 10.013, 5.893], [8.518, 0.261, 9.703], [8.448, 8.192, 6.329], [7.58, 4.903, 9.903], [8.369, 8.803, 12.638], [10.499, 6.681, 5.928], [5.989, 3.708, 5.206], [2.264, 2.408, 10.88], [1.104, 8.097, 10.24], [3.377, 1.341, 7.146], [6.754, 8.628, 14.631], [1.363, 6.176, 6.668], [0.696, 9.49, 10.985], [5.959, 2.256, 5.956], [5.778, 9.55, 12.332], [1.162, 3.162, 7.032], [6.44, 9.789, 6.914], [8.092, 5.264, 12.472], [0.859, 6.515, 9.841], [9.914, 10.381, 10.459], [8.837, 1.728, 7.176], [5.156, 6.067, 5.836], [8.263, 9.516, 8.732], [6.666, 4.734, 7.576], [5.213, 7.354, 9.034], [7.081, 9.535, 13.29], [4.788, 8.552, 5.29], [2.429, 8.81, 18.051], [4.809, 6.345, 10.151], [4.737, 2.256, 7.056], [7.127, 0.294, 10.557], [1.644, 3.34, 8.587], [6.424, 5.077, 5.982], [5.038, 0.616, 17.356], [4.997, 0.536, 15.732], [8.284, 3.058, 14.358], [2.037, 10.363, 10.887], [8.926, 6.031, 7.846], [8.643, 1.626, 8.784], [3.774, 10.405, 6.562], [2.282, 3.794, 9.97], [7.349, 4.346, 11.415], [4.245, 7.67, 7.793], [7.83, 5.786, 5.481], [5.319, 8.824, 9.82], [1.404, 4.589, 6.345], [0.44, 9.249, 12.571], [9.791, 8.462, 13.389], [8.938, 6.659, 6.336], [8.978, 0.225, 6.564], [7.305, 3.676, 16.888], [2.813, 1.052, 8.643], [9.916, 6.232, 10.469], [2.942, 1.021, 10.261], [1.736, 5.245, 10.449], [4.475, 5.041, 11.008], [5.766, 4.38, 11.669], [8.029, 9.513, 7.122], [5.819, 1.808, 18.188], [9.181, 1.534, 23.203], [3.933, 9.367, 22.102], [0.434, 7.928, 23.627], [5.682, 1.532, 23.204], [1.241, 3.119, 13.742], [9.181, 6.783, 23.202], [3.922, 9.631, 20.026], [2.183, 8.251, 21.81], [7.431, 9.37, 22.106], [2.182, 6.78, 23.199], [3.789, 4.362, 19.981], [0.429, 5.488, 23.569], [0.432, 4.117, 22.101], [9.482, 5.826, 19.39], [7.427, 5.49, 23.576], [2.215, 0.14, 19.387], [0.445, 9.698, 19.987], [7.433, 2.682, 23.629], [8.75, 9.823, 17.261], [5.682, 3.003, 21.814], [6.525, 7.228, 16.844], [7.433, 7.932, 23.63], [3.931, 7.929, 23.628], [7.43, 4.12, 22.104], [2.552, 5.335, 17.902], [1.265, 5.146, 16.384], [3.423, 3.2, 18.118], [7.475, 9.556, 19.947], [2.182, 3.0, 21.809], [3.93, 2.679, 23.628], [5.696, 8.655, 19.441], [7.427, 0.241, 23.578], [9.17, 0.281, 21.618], [1.679, 3.197, 17.032], [9.598, 9.067, 14.938], [0.434, 2.679, 23.627], [2.178, 0.276, 21.617], [8.329, 7.957, 16.422], [6.982, 6.988, 19.557], [9.511, 2.281, 16.596], [2.506, 6.16, 19.689], [4.278, 3.157, 16.166], [10.146, 6.909, 13.474], [0.285, 4.034, 12.405], [0.432, 9.367, 22.101], [9.181, 8.255, 21.814], [5.677, 0.28, 21.618], [0.429, 0.238, 23.571], [3.932, 4.118, 22.101], [2.179, 5.526, 21.616], [4.306, 7.045, 19.531], [7.391, 4.193, 19.773], [5.682, 6.78, 23.203], [5.676, 5.529, 21.616], [5.738, 5.51, 19.555], [0.033, 4.161, 15.058], [1.626, 9.965, 15.663], [3.932, 0.238, 23.574], [3.293, 2.779, 13.627], [5.683, 8.253, 21.814], [5.558, 9.661, 17.786], [9.17, 5.53, 21.617], [0.202, 2.716, 18.393], [9.182, 10.322, 19.22], [9.182, 3.004, 21.814], [2.182, 1.531, 23.201], [10.22, 0.439, 15.962], [3.932, 5.487, 23.572], [8.453, 5.728, 15.571], [8.827, 1.81, 19.088], [0.186, 4.153, 19.904], [5.092, 4.631, 17.925], [9.853, 5.608, 12.195], [7.674, 2.754, 11.838], [9.17, 7.147, 17.919], [1.11, 7.212, 16.177], [3.905, 4.651, 13.848], [8.844, 4.02, 15.766], [0.399, 1.474, 14.419], [0.639, 6.784, 19.662], [9.935, 4.625, 17.549], [5.548, 7.392, 15.335], [2.305, 8.512, 16.334], [7.515, 0.607, 13.599], [7.316, 2.745, 18.581], [2.321, 4.865, 14.765], [5.899, 2.698, 13.923], [5.254, 5.546, 14.879], [3.528, 0.997, 17.885], [3.831, 8.038, 15.532], [1.969, 2.165, 19.368], [0.485, 0.617, 17.904], [4.468, 1.938, 14.756], [5.681, 4.374, 16.245]]}, "run_times": ["melt and quench of 2 cells with the learned potential PET-MAD, 64 runs (167 atoms): 2,276 to 6,122 s each on 4 vCPUs (AMD EPYC, Intel Xeon).", "r²SCAN relaxation, 128 runs (167 atoms): 87 to 890 s each on 16 vCPUs (AMD EPYC, Intel Xeon).", "HSE06 single point, 4 runs (167 atoms): 673 to 1,024 s each on 16 vCPUs (AMD EPYC, Intel Xeon)."]}